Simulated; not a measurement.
{"series": "A metal's adatom takes a ligand from the terrace and desorbs (the metal and its face: Ni on NiAl(110); the element that it takes: Br; the atoms of that element that it already has: 1; its other ligands, which are O atoms: 0)", "what_changes": "the atoms of that element on the cell's terrace", "about": "These values are gathered from the members' own records, and the series may have further members that aren't given here. A pair of members is compared in the methods that have both. The methods disagree on it if two put it in opposite orders, each by more than any stated margin, and it's otherwise too close to tell if one is within that margin. Signs are counted likewise. A percentage is null where the mean size is within the margin. Agreement between methods doesn't show that they're right.", "quantities": [{"quantity": "the barrier to the ligand's uptake, from the lowest earlier minimum, in eV", "methods_and_checks": ["Plane-wave PAW DFT on slabs in the DFT code, with no zero-point terms. A learned potential proposed the structures, r²SCAN+rVV10 converged them, and any other method is a single point on those. This sort of step hasn't been checked against measurements. In a related check of 14 measured bonds of H, O, Cl and I atoms to metals, r²SCAN+rVV10 overbound by a mean 12% (28% in the four with a halogen), where RPBE erred by 5%. RPBE has no dispersion term, so can put a state that dispersion binds, as it does a large adsorbed molecule, far too high. The methods' agreement is therefore also counted without it. Each member's path starts from just one arrangement. So a difference of several tenths of an eV, or as much as a barrier itself, may only reflect the side from which the ligand comes, or a missed path."], "members": [{"member": "1", "note": "Its own record lists a doubt. Its path ends 0.26 eV above the lowest adsorbed product found.", "r²SCAN+rVV10": 0.23, "rev-vdW-DF2": 0.14, "RPBE": 0.07}, {"member": "4", "note": "Its own record lists a doubt. The barrier's saddle is that of the approach across the terrace, with the new bond's atoms still 5.1 Å apart. Its path ends 0.18 eV above the lowest adsorbed product found. The new bond forms over another saddle than the barrier's, which r²SCAN+rVV10 puts at +0.09 eV from the surface before the step.", "r²SCAN+rVV10": 0.09, "rev-vdW-DF2": 0.03, "RPBE": -0.02}], "agreement": {"margin": 0.03, "all methods but RPBE": {"on_each_member's_sign": {"agree": 1, "disagree": 0, "too_close_to_tell": 1}, "on_each_pair's_order": {"agree": 1, "disagree": 0}}, "all methods": {"on_each_member's_sign": {"agree": 1, "disagree": 0, "too_close_to_tell": 1}, "on_each_pair's_order": {"agree": 1, "disagree": 0}}, "rev-vdW-DF2 against r²SCAN+rVV10": {"on_each_member's_sign": {"agree": 1, "disagree": 0, "too_close_to_tell": 1}, "on_each_pair's_order": {"agree": 1, "disagree": 0}, "mean_difference": -0.075, "mean_absolute_difference_as_percent_of_the_mean_size": 46.9, "mean_absolute_difference_in_changes_between_members_as_percent_of_their_mean_size": 21.4}, "RPBE against r²SCAN+rVV10": {"on_each_member's_sign": {"agree": 1, "disagree": 0, "too_close_to_tell": 1}, "on_each_pair's_order": {"agree": 1, "disagree": 0}, "mean_difference": -0.135, "mean_absolute_difference_as_percent_of_the_mean_size": 84.4, "mean_absolute_difference_in_changes_between_members_as_percent_of_their_mean_size": 35.7}}}, {"quantity": "the reaction energy of the ligand's uptake, to the lowest adsorbed product found, in eV", "methods_and_checks": ["Plane-wave PAW DFT on slabs in the DFT code, with no zero-point terms. A learned potential proposed the structures, r²SCAN+rVV10 converged them, and any other method is a single point on those. This sort of step hasn't been checked against measurements. In a related check of 14 measured bonds of H, O, Cl and I atoms to metals, r²SCAN+rVV10 overbound by a mean 12% (28% in the four with a halogen), where RPBE erred by 5%. RPBE has no dispersion term, so can put a state that dispersion binds, as it does a large adsorbed molecule, far too high. The methods' agreement is therefore also counted without it."], "members": [{"member": "1", "note": "Its own record lists a doubt.", "r²SCAN+rVV10": -0.16, "rev-vdW-DF2": -0.15, "RPBE": -0.19}, {"member": "4", "note": "Its own record lists a doubt.", "r²SCAN+rVV10": -0.24, "rev-vdW-DF2": -0.15, "RPBE": -0.14}], "agreement": {"margin": 0.03, "all methods but RPBE": {"on_each_member's_sign": {"agree": 2, "disagree": 0}, "on_each_pair's_order": {"agree": 0, "disagree": 0, "too_close_to_tell": 1}}, "all methods": {"on_each_member's_sign": {"agree": 2, "disagree": 0}, "on_each_pair's_order": {"agree": 0, "disagree": 1}}, "rev-vdW-DF2 against r²SCAN+rVV10": {"on_each_member's_sign": {"agree": 2, "disagree": 0}, "on_each_pair's_order": {"agree": 0, "disagree": 0, "too_close_to_tell": 1}, "mean_difference": 0.05, "mean_absolute_difference_as_percent_of_the_mean_size": 25.0, "mean_absolute_difference_in_changes_between_members_as_percent_of_their_mean_size": 100.0}, "RPBE against r²SCAN+rVV10": {"on_each_member's_sign": {"agree": 2, "disagree": 0}, "on_each_pair's_order": {"agree": 0, "disagree": 1}, "mean_difference": 0.035, "mean_absolute_difference_as_percent_of_the_mean_size": 32.5, "mean_absolute_difference_in_changes_between_members_as_percent_of_their_mean_size": 162.5}}}, {"quantity": "the desorption energy of the lowest adsorbed product found, in eV", "methods_and_checks": ["Plane-wave PAW DFT on slabs in the DFT code, with no zero-point terms. A learned potential proposed the structures, r²SCAN+rVV10 converged them, and any other method is a single point on those. This sort of step hasn't been checked against measurements. In a related check of 14 measured bonds of H, O, Cl and I atoms to metals, r²SCAN+rVV10 overbound by a mean 12% (28% in the four with a halogen), where RPBE erred by 5%. RPBE has no dispersion term, so can put a state that dispersion binds, as it does a large adsorbed molecule, far too high. The methods' agreement is therefore also counted without it."], "members": [{"member": "1", "note": "Its own record lists a doubt.", "r²SCAN+rVV10": 2.91, "rev-vdW-DF2": 3.13, "RPBE": 1.88}, {"member": "4", "note": "Its own record lists a doubt.", "r²SCAN+rVV10": 3.05, "rev-vdW-DF2": 3.27, "RPBE": 1.8}], "agreement": {"margin": 0.03, "all methods but RPBE": {"on_each_member's_sign": {"agree": 2, "disagree": 0}, "on_each_pair's_order": {"agree": 1, "disagree": 0}}, "all methods": {"on_each_member's_sign": {"agree": 2, "disagree": 0}, "on_each_pair's_order": {"agree": 0, "disagree": 1}}, "rev-vdW-DF2 against r²SCAN+rVV10": {"on_each_member's_sign": {"agree": 2, "disagree": 0}, "on_each_pair's_order": {"agree": 1, "disagree": 0}, "mean_difference": 0.22, "mean_absolute_difference_as_percent_of_the_mean_size": 7.4, "mean_absolute_difference_in_changes_between_members_as_percent_of_their_mean_size": 0.0}, "RPBE against r²SCAN+rVV10": {"on_each_member's_sign": {"agree": 2, "disagree": 0}, "on_each_pair's_order": {"agree": 0, "disagree": 1}, "mean_difference": -1.14, "mean_absolute_difference_as_percent_of_the_mean_size": 38.3, "mean_absolute_difference_in_changes_between_members_as_percent_of_their_mean_size": 157.1}}}, {"quantity": "the reaction energy, to the product in the gas, in eV", "methods_and_checks": ["Plane-wave PAW DFT on slabs in the DFT code, with no zero-point terms. A learned potential proposed the structures, r²SCAN+rVV10 converged them, and any other method is a single point on those. This sort of step hasn't been checked against measurements. In a related check of 14 measured bonds of H, O, Cl and I atoms to metals, r²SCAN+rVV10 overbound by a mean 12% (28% in the four with a halogen), where RPBE erred by 5%. RPBE has no dispersion term, so can put a state that dispersion binds, as it does a large adsorbed molecule, far too high. The methods' agreement is therefore also counted without it."], "members": [{"member": "1", "note": "Its own record lists a doubt.", "r²SCAN+rVV10": 2.76, "rev-vdW-DF2": 2.99, "RPBE": 1.69}, {"member": "4", "note": "Its own record lists a doubt.", "r²SCAN+rVV10": 2.81, "rev-vdW-DF2": 3.11, "RPBE": 1.66}], "agreement": {"margin": 0.03, "all methods but RPBE": {"on_each_member's_sign": {"agree": 2, "disagree": 0}, "on_each_pair's_order": {"agree": 1, "disagree": 0}}, "all methods": {"on_each_member's_sign": {"agree": 2, "disagree": 0}, "on_each_pair's_order": {"agree": 0, "disagree": 0, "too_close_to_tell": 1}}, "rev-vdW-DF2 against r²SCAN+rVV10": {"on_each_member's_sign": {"agree": 2, "disagree": 0}, "on_each_pair's_order": {"agree": 1, "disagree": 0}, "mean_difference": 0.265, "mean_absolute_difference_as_percent_of_the_mean_size": 9.5, "mean_absolute_difference_in_changes_between_members_as_percent_of_their_mean_size": 140.0}, "RPBE against r²SCAN+rVV10": {"on_each_member's_sign": {"agree": 2, "disagree": 0}, "on_each_pair's_order": {"agree": 0, "disagree": 0, "too_close_to_tell": 1}, "mean_difference": -1.11, "mean_absolute_difference_as_percent_of_the_mean_size": 39.9, "mean_absolute_difference_in_changes_between_members_as_percent_of_their_mean_size": 160.0}}}]}